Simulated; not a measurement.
{"formula": "Cs3PbBi2", "space_group": "Ibam", "property": "Bader charges", "method": {"name": "r²SCAN+rVV10, with Bader's analysis of the density", "program": "our DFT code", "known_error": "In our tests on over 100 crystals, our DFT code's and VASP's mean charges of an element differed by 0.01 e in the median, and by about 0.3 e at most, in perchlorates, where our DFT code's match a calculation with all the electrons."}, "notes": ["A Bader charge is not an oxidation state: in a salt it's usually smaller, and in an alloy it also counts how the atoms share the space.", "Our own script averages the atoms' charges, and gives any maximum of the density on a bond between two like atoms of a non-metal or metalloid to those atoms.", "Electrons between the atoms, as in an electride, count as an atom's unless the density has a maximum there.", "The values leave out spin–orbit coupling."], "values": {"mean_charges_e": {"Cs": 0.67, "Pb": 0.11, "Bi": -1.05}, "mean_basin_volumes_Å3": {"Cs": 45.0, "Pb": 33.9, "Bi": 61.9}}, "structure": {"cell": {"a": 9.061, "b": 16.926, "c": 7.852}, "sites": [["Cs", "4a", 0, 0, 0.25], ["Cs", "8j", 0.2178, 0.3298, 0], ["Pb", "4b", 0.5, 0, 0.25], ["Bi", "8j", 0.1918, 0.6051, 0]], "relaxed_in": "r²SCAN+rVV10", "starting_structure": "a calculated one from the Alexandria database"}, "ground_state": {"method": "r²SCAN+rVV10", "program": "our DFT code", "energy_above_hull_meV_per_atom": 84, "magnetic_order": "none"}, "notes_on_the_results": {"notes": ["The basins leave out 3% of the cell, where the density is under 0.001 electrons per bohr³."]}, "run_times": {"this_property": ["Our DFT code, r²SCAN+rVV10 single point with Bader charges (12 atoms, 147 k-points): 26 s on 16 vCPUs (Intel Xeon)."]}}